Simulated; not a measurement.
{"formula": "Pd3Zn3Si", "space_group": "R-3m", "property": "electric field gradients and quadrupole couplings", "method": {"name": "r²SCAN", "program": "our DFT code", "known_error": "In our tests on 74 crystals, 83 quadrupole couplings of various elements lay typically 10% from the measured ones, and within 25% four times in five, though small ones can be far off."}, "notes": ["The gradients are for atoms at rest. Vzz is the tensor's principal value of largest size. A coupling is the size of eQVzz/h, for the isotope's tabulated quadrupole moment Q (Stone, IAEA, INDC(NDS)-0833, 2021).", "The gradient at Pd is what is left of large parts that cancel. In our repeats of gradients over 0.3 × 10²¹ V/m² that passed our other checks, our DFT code's and VASP's sizes differed by over a quarter at 3 of 36 sites of Pd and 12 of 55 of Pt."], "caution": "Some of these results are doubtful; see the notes after them.", "values": {"sites": {"Pd": {"Vzz_1e21_V_per_m2": 5.11, "asymmetry": 0.49, "isotope": "105Pd", "quadrupole_coupling_size_MHz": 81.5, "highest_NQR_line_MHz": 23.4}, "Zn": {"Vzz_1e21_V_per_m2": 6.75, "asymmetry": 0.48, "Vzz_axis": "at 70° to its shortest bond (to Pd)", "isotope": "67Zn", "quadrupole_coupling_size_MHz": 19.9, "highest_NQR_line_MHz": 5.74}, "Si": {"Vzz_1e21_V_per_m2": 2.65, "asymmetry": 0.0}}}, "structure": {"cell": {"a": 8.342, "c": 5.278}, "sites": [["Pd", "9d", 0.5, 0, 0.5], ["Zn", "9e", 0.5, 0, 0], ["Si", "3a", 0, 0, 0]], "relaxed_in": "r²SCAN", "starting_structure": "a calculated one from the Alexandria database"}, "ground_state": {"method": "r²SCAN", "program": "our DFT code", "energy_above_hull_meV_per_atom": 101, "magnetic_order": "none"}, "notes_on_the_results": {"notes": ["At Pd and Si, a coarser mesh of k-points may change the gradient by up to a quarter, or by 0.04 × 10²¹ V/m² where it is small."]}, "run_times": {"this_property": ["Our DFT code, r²SCAN single point with electric field gradients (7 atoms, 16×16×16 k-mesh): 12 s on 16 vCPUs (Intel Xeon).", "Our DFT code, r²SCAN single point with electric field gradients (7 atoms, 1,792 k-points): 24 s on 4 vCPUs (Intel Xeon).", "Together these used 4.8 vCPU-minutes."]}}